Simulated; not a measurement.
{"formula": "CuAl", "space_group": "Pnma", "property": "Bader charges", "method": {"name": "r²SCAN, with Bader's analysis of the density", "program": "our DFT code", "known_error": "In our tests on over 100 crystals, our DFT code's and VASP's mean charges of an element differed by 0.01 e in the median, and by about 0.3 e at most, in perchlorates, where our DFT code's match a calculation with all the electrons."}, "notes": ["A Bader charge is not an oxidation state: in a salt it's usually smaller, and in an alloy it also counts how the atoms share the space.", "Our own script averages the atoms' charges, and gives any maximum of the density on a bond between two like atoms of a non-metal or metalloid to those atoms.", "Electrons between the atoms, as in an electride, count as an atom's unless the density has a maximum there."], "caution": "The crystal's structure or ground state is in some doubt; see the notes after the results.", "structure": {"cell": {"a": 5.146, "b": 4.07, "c": 5.08}, "sites": [["Cu", "4c", 0.0423, 0.25, 0.1472], ["Al", "4c", 0.1464, 0.25, 0.634]], "relaxed_in": "r²SCAN", "starting_structure": "a calculated one from the Alexandria database"}, "values": {"mean_charges_e": {"Cu": -1.52, "Al": 1.52}, "mean_basin_volumes_Å3": {"Cu": 18.4, "Al": 8.2}}, "ground_state": {"method": "r²SCAN", "program": "our DFT code", "energy_above_hull_meV_per_atom": 31, "magnetic_order": "none"}, "notes_on_the_results": {"notes": ["The remaining notes are on the crystal's structure and ground state.", "The crystal lies 31 meV per atom above another structure of this formula, a measured one (COD 9017528) in space group C2/m."]}, "run_times": {"this_property": ["Our DFT code, r²SCAN single point with Bader charges (8 atoms, 784 k-points): 23 s on 4 vCPUs (AMD EPYC)."]}}